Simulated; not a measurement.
{"formula": "MgCo3C", "space_group": "Pm-3m", "property": "surface energy and work function", "of": {"face": "(1 1 0)", "terminations": ["2 Co, with MgCoC at 1.34 Å beneath it as cut", "MgCoC, with 2 Co at 1.34 Å beneath it as cut"]}, "method": {"name": "r²SCAN on a slab", "program": "dft", "known_error": "In our r²SCAN tests on four faces of Fe and Ni, work functions were 0.25 to 1.0 eV too low, and Fe's mean surface energy matched measurement; other magnets' are untested."}, "notes": ["Those differ slightly, which adds to the error of any difference between the runs, and can by itself fail a check.", "The slab was started in the crystal's magnetic order, and no other was tried at the face.", "The surface stress is rough: in our test on one face of a metal, it went from 0.8 to 1.9 N/m with the mesh and the thickness.", "The moments are sizes, for each element's outermost atoms, however deep those lie. Each is within a sphere whose radius is about 0.4 of its atom's shortest bond, so a change in that bond at the face changes the value by that alone.", "The cut breaks 30.1 Co–Co (2.65 to 2.68 Å), 30.1 Mg–Co (2.65 to 2.68 Å) and 10.0 Co–C (1.90 Å) bonds per nm², for the two new faces together.", "The slab's two sides differ, so its energy and stress are their means, and any pair of numbers is in the order of the terminations.", "The slab is bare and stoichiometric. A learned potential (PET-OMat) chose its cut and starting positions, from which r²SCAN relaxed it, with its middle held. A reconstruction may have been missed, and no other thickness was tried.", "The remaining notes are on the crystal's structure and ground state.", "r²SCAN puts the magnetic metals Cr, Fe and Co too low in energy beside many of their compounds, so one that has been made can seem unstable, most of all where that element is among its competing phases.", "r²SCAN can give a metal moments that are too large, or that the real one lacks, and can choose the wrong order."], "caution": "The crystal's structure or ground state is in some doubt; see the notes after the results.", "values": {"mean_surface_energy_J_per_m2": 2.32, "work_function_eV": [4.35, 3.73], "mean_tensile_surface_stress_averaged_over_directions_N_per_m": 1.5, "outer_atoms_move_out_from_slab_middle_A": [{"Co": -0.08}, {"Co": -0.22, "C": -0.04, "Mg": 0.03}], "moment_within_spheres_of_topmost_atoms_μB": [{"Co": 1.73}, {"Co": 0.0}], "their_moment_within_spheres_in_the_crystal_μB": [{"Co": 1.23}, {"Co": 0.0}]}, "structure": {"cell": {"a": 3.767}, "sites": [["Mg", "1a", 0, 0, 0], ["Co", "3c", 0, 0.5, 0.5], ["C", "1b", 0.5, 0.5, 0.5]], "relaxed_in": "r²SCAN", "starting_structure": "a calculated one from the Materials Project", "slab": {"atoms": 40, "thickness_A": 10.7, "surface_cell": {"a": 5.36, "b": 7.43, "gamma": 90.0}}}, "ground_state": {"method": "r²SCAN", "program": "dft", "energy_above_hull_meV_per_atom": 53, "magnetic_order": "antiferromagnetic"}, "notes_on_the_results": {"notes": ["Another cut of this face gives 2.32 J/m².", "The remaining notes are on the crystal's structure and ground state.", "In its magnetic order, a distortion strains the crystal by up to 1.4%, which is averaged out in the structure that is given."]}, "run_times": {"this_property": ["The learned potential PET-OMat, first guess at the structure, which DFT may not use (10 atoms): 10 s on 4 vCPUs (AMD EPYC).", "The learned potential PET-OMat, screening and relaxations of candidate slabs, 3 runs (at most 96 atoms): from 30 s (1 face) to 1.8 min (7 faces) on 16 vCPUs (Intel Xeon), summing to 2.8 min.", "r²SCAN relaxation in a fixed cell, 5 runs (spin-polarised, cell with vacuum): from 74 s (20 atoms, 100 k-points, 6 steps) to 10 min (50 atoms, 28 k-points, 9 steps) on 16 vCPUs, summing to 26 min.", "r²SCAN single point, 7 runs (spin-polarised): from 15 s (10 atoms, 2,025 k-points) to 7.8 min (50 atoms, 66 k-points, cell with vacuum) on 16 vCPUs (AMD EPYC), summing to 19 min.", "r²SCAN single point (40 atoms, 88 k-points, spin-polarised, cell with vacuum): 19 min on 16 vCPUs (AMD EPYC).", "Together these used 18 vCPU-hours.", "These runs were for 5 cuts of its faces together."]}}